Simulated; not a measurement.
{"formula": "Ba4La2Cu2O9", "space_group": "P-4n2", "property": "band gap and magnetic moments under pressure", "method": {"name": "r²SCAN, from cells of slightly less and more volume with the shape and atoms relaxed, at 0 K", "program": "dft", "known_error": "In our tests of r²SCAN on nine mostly stiff crystals without moments, the gap's dE/d ln V was on average 1.0 eV from the measured one and its dE/dP 7 meV per GPa, though a soft crystal's error per GPa can be many times that, and those tests say nothing of a magnet's slopes."}, "notes": ["The remaining notes are on the crystal's structure and ground state.", "r²SCAN can choose the wrong magnetic order, or give one to a crystal that really has none."], "caution": "Some of these results are doubtful; see the notes after them.", "values": {"gap_slope_with_pressure_meV_per_GPa": 5.4, "gap_slope_with_log_volume_eV": -0.49, "least_direct_gap_slope_with_log_volume_eV": -0.49, "log_moment_slope_with_log_volume": -0.27, "hydrostatic_bulk_modulus_GPa": 90.9}, "structure": {"cell": {"a": 12.037, "c": 3.907}, "sites": [["Ba", "8i", 0.1116, 0.1702, 0.7578], ["La", "4f", 0.3885, 0.1115, 0.25], ["Cu", "4f", 0.1044, 0.3956, 0.25], ["O", "2a", 0, 0, 0], ["O", "4f", 0.2529, 0.2471, 0.25], ["O", "4g", 0.4037, 0.9037, 0.25], ["O", "8i", 0.0206, 0.713, 0.2508]], "relaxed_in": "r²SCAN", "starting_structure": "a guess, made by putting other elements into another crystal's structure, and relaxing or resizing it with learned potentials"}, "ground_state": {"method": "r²SCAN", "program": "dft", "energy_above_hull_meV_per_atom": 0, "band_gap_eV": 1.32, "magnetic_order": "antiferromagnetic"}, "notes_on_the_results": {"notes": ["With 2% less and more volume (steps of 0.02 in ln V), and the shape and atoms relaxed, in the same magnetic order, the pressure changes by +1.91 and −1.72 GPa, which is a bulk modulus of 90.9 GPa. Each 1% of volume changes a by 0.35% and c by 0.30%.", "The r²SCAN gap changes by +9 meV when squeezed and by −11 meV when stretched, so dE/d ln V is −0.49 eV and dE/dP is 5.4 meV per GPa.", "The gap stays direct, so the least direct gap has nearly the same slope.", "The integral of the spin density's size, which is 0.10 μB per atom, changes by +0.48% when squeezed and by −0.58% when stretched, so d ln m/d ln V is −0.27.", "Its elastic constants didn't settle whether the structure is mechanically stable, and these results are for it with its symmetry kept.", "A slope of under 1 eV in the volume is within the method's error, so even its sign is unsure.", "The remaining notes are on the crystal's structure and ground state.", "Without a U, the gap in r²SCAN of a compound with moments on an open d shell can be several times too narrow."]}, "run_times": {"this_property": ["r²SCAN relaxation in a fixed cell, 5 runs (68 atoms, 45 k-points, spin-polarised): from 96 s (1 step) to 2.5 min (5 steps) on 16 vCPUs, summing to 10 min.", "r²SCAN single point with band energies, 3 runs (68 atoms, 45 k-points, bands at 14 k-points, spin-polarised): 1.7 to 1.8 min each on 16 vCPUs, summing to 5.2 min.", "Together these used 4.1 vCPU-hours."]}}